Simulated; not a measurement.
{"formula": "Hf2Pd3Cu", "space_group": "P4mm", "property": "plasma frequency and Fermi velocity", "method": {"name": "r²SCAN", "program": "The DFT code and BoltzTraP2 26.3.1", "known_error": "In our tests on 28 metals, its plasma frequencies missed the measured ones by 13% in the median and were mostly too high, most of all in the magnets Fe and FeSn, at 1.7 and 2.6 times the measured."}, "notes": ["BoltzTraP2 interpolated the bands from 484 irreducible k-points. The sums over the Fermi surface are at 300 K, without spin–orbit coupling. The plasma frequency is Drude's, unscreened. All electrons are taken to have one mean free path λ, which isn't calculated. Correlations that make electrons heavier are left out."], "structure": {"cell": {"a": 3.399, "c": 8.51}, "sites": [["Hf", "1a", 0, 0, 0], ["Hf", "1b", 0.5, 0.5, 0.499], ["Pd", "1a", 0, 0, 0.3231], ["Pd", "1a", 0, 0, 0.6598], ["Pd", "1b", 0.5, 0.5, 0.8483], ["Cu", "1b", 0.5, 0.5, 0.1686]], "relaxed_in": "r²SCAN", "starting_structure": "a calculated one from the Open Quantum Materials Database"}, "values": {"plasma_frequency_eV": 4.18, "rms_fermi_velocity_1e5_m_per_s": 6.12, "resistivity_times_mean_free_path_1e-16_ohm_m2": 17.8, "lowest_plasma_frequency_eV": 3.45, "highest_plasma_frequency_eV": 4.5, "resistivity_times_mean_free_path_along_best_axis_1e-16_ohm_m2": 15.0, "resistivity_times_mean_free_path_along_worst_axis_1e-16_ohm_m2": 28.3}, "ground_state": {"method": "r²SCAN", "program": "dft", "energy_above_hull_meV_per_atom": 0, "magnetic_order": "none"}, "notes_on_the_results": {"notes": ["The plasma frequency is 4.50 eV in the ab plane and 3.45 along c, with a root mean square of 4.18. On their own k-mesh, these sums have 0.29 states per eV and atom at the Fermi level.", "The resistivity times λ is 15.0 × 10⁻¹⁶ Ω m² in the ab plane and 28.3 along c, with a harmonic mean of 17.8."]}, "run_times": {"this_property": ["r²SCAN single point with band energies, 4 runs (6 atoms, 432 k-points): from 22 s (bands at 84 k-points) to 41 s (bands at 320 k-points) on 4 vCPUs (AMD EPYC), summing to 2.1 min.", "r²SCAN single point with band energies (6 atoms, 432 k-points, bands at 484 k-points): 19 s on 16 vCPUs (AMD EPYC).", "BoltzTraP2, band interpolation and Boltzmann transport, 3 runs (6 atoms, 3 bands): from 7 s (84 irreducible k-points) to 9 s (484 irreducible k-points) on 4 vCPUs (AMD EPYC), summing to 24 s.", "Together these used 15 vCPU-minutes."]}}